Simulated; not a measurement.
{"formula": "Cs2AgNbSe4", "space_group": "Fddd", "property": "core-level binding energy in X-ray photoemission", "of": {"line": "Ag 3d5/2"}, "method": {"name": "HSE06 without the valence electrons' spin–orbit coupling, with a core electron taken out of one atom in a supercell of 48 atoms, and the valence electrons relaxed (ΔSCF)", "program": "dft", "known_error": "In our tests without moments, this calculation in HSE06 put 15 measured lines of elements past Ti too low by 0.4 to 2.8 eV, so only differences between one element's crystals should be set against measurements."}, "notes": ["The hole leaves the supercell charged. The DFT code adds 0.39 eV for its periodic images, with the electrons' permittivity of 3.9 to 5.1 that it gives in r²SCAN.", "Counted from the valence band's top, an energy tells as much of that top as of the atom's charge, and a spectrum that is counted from the Fermi level would lie higher.", "The energies are the calculation's own, with no measured line to set their scale. In the supercell, the DFT code's search for a lower state of the electrons was off. Satellites, vibrations and surfaces are left out.", "The remaining notes are on the crystal's structure and ground state.", "r²SCAN+rVV10 puts Cu's and Ag's filled d levels too high, so such a compound's gap is typically 0.6 to 1.1 eV too narrow, and can close."], "values": {"binding_energy_from_the_valence_band_top_eV": 365.43, "counted_from": "the valence band's top"}, "structure": {"origin_choice": 2, "cell": {"a": 6.097, "b": 14.423, "c": 25.071}, "sites": [["Cs", "16g", 0.125, 0.125, 0.4442], ["Ag", "8a", 0.125, 0.125, 0.125], ["Nb", "8b", 0.125, 0.125, 0.625], ["Se", "32h", 0.0965, 0.2761, 0.9316]], "relaxed_in": "r²SCAN+rVV10", "starting_structure": "a measured one from the Crystallography Open Database"}, "ground_state": {"method": "r²SCAN+rVV10", "program": "dft", "energy_above_hull_meV_per_atom": 0, "magnetic_order": "none"}, "notes_on_the_results": {"notes": ["The same calculation in plain r²SCAN gives 368.01 eV. Part of that difference is the core's own, and alike in all of the element's crystals.", "The energies include +0.08 eV, by which a finer search of the k-points moves their zero in the ground state's own functional."]}, "run_times": {"this_property": ["HSE06 single point (16 atoms, 12 k-points): 24 s on 16 vCPUs (AMD EPYC).", "r²SCAN DFPT permittivity and Born charges with their ground state (16 atoms, 40 k-points, further k-points of its own for the field's response): 28 s on 16 vCPUs (AMD EPYC).", "pydefect, image-charge correction: 2 s on 4 vCPUs (AMD EPYC).", "HSE06 ΔSCF core-level binding energy from a ground state and a spin-polarised core-hole run (48 atoms, 4 k-points): 15 min on 32 vCPUs (AMD EPYC).", "r²SCAN+rVV10 single point (16 atoms, 12 k-points): 14 s on 4 vCPUs (AMD EPYC).", "r²SCAN single point (16 atoms, 12 k-points): 11 s on 4 vCPUs (AMD EPYC).", "r²SCAN ΔSCF core-level binding energy from a ground state and a spin-polarised core-hole run (48 atoms, 4 k-points): 2.0 min on 16 vCPUs (AMD EPYC).", "Together these used 8.6 vCPU-hours."]}}